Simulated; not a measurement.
{"formula": "Cd5Ga2Se8", "space_group": "I-4m2", "property": "spin–orbit splittings at the band edges", "method": {"name": "r²SCAN with spin–orbit coupling", "program": "dft", "known_error": "In our tests on 11 semiconductors with no atom heavier than tellurium, r²SCAN's split-off energies were typically 5% under the measured ones (in Carrier and Wei, arXiv:cond-mat/0403409), while its gaps are usually too narrow, and its spin splittings have had only one test against measurement (Sakano et al., arXiv:1205.3005)."}, "notes": ["The bands, and so the gap, were made self-consistent with spin–orbit coupling, with no atom moved.", "The remaining notes are on the crystal's structure and ground state.", "The gap in r²SCAN+rVV10 is typically 20 to 30% too narrow, by our tests."], "caution": "Some of these results are doubtful; see the notes after them.", "structure": {"cell": {"a": 8.396, "c": 11.459}, "sites": [["Cd", "2a", 0, 0, 0], ["Cd", "8h", 0.2337, 0.7337, 0.25], ["Ga", "4f", 0, 0.5, 0.008], ["Se", "8i", 0.2449, 0, 0.6004], ["Se", "8i", 0.2652, 0, 0.1229]], "relaxed_in": "r²SCAN+rVV10", "starting_structure": "a calculated one, made by putting other elements into a structure from the Materials Project or the Crystallography Open Database and relaxing it with the learned potential PET-OMat"}, "values": {"r²SCAN_gap_without_the_coupling_eV": 1.33, "r²SCAN_gap_with_the_coupling_eV": 1.22, "valence_top_at": "Γ", "conduction_bottom_at": "Γ", "valence_spin_splitting_meV": 0, "valence_spin_splitting_coefficient_α_eV_Å": "under 0.05", "conduction_spin_splitting_meV": 0, "conduction_spin_splitting_coefficient_α_eV_Å": "under 0.05"}, "ground_state": {"method": "r²SCAN+rVV10", "program": "dft", "energy_above_hull_meV_per_atom": 25, "magnetic_order": "none"}, "notes_on_the_results": {"notes": ["Without the coupling, the valence edge at Γ has three levels within 160 meV. With it, the second pair of levels there lies 88 meV lower than the first, and the third 392 meV lower. The closest fit to one threefold level has a split-off energy of 319 meV. That doesn't count as a value, since without the coupling another level lies only 291 meV beyond them, and may be among those pairs.", "Without the coupling, the conduction edge isn't a threefold level that lies clear of the other bands, so it gets no split-off energy.", "Spins at the valence edge: the band's two branches lie within 1 meV of each other. Near Γ they have no splitting that is linear in k, or one with a coefficient under 0.05 eV Å. The fit gives about 0.022, which is too small to be resolved here.", "Spins at the conduction edge: the band's two branches lie within 1 meV of each other. Near Γ they have no splitting that is linear in k, or one with a coefficient under 0.05 eV Å. The fit gives about 0.006, which is too small to be resolved here."]}, "run_times": {"this_property": ["r²SCAN single point, 2 runs (15 atoms): 6 s (3×3×3 k-mesh) and 15 s (5×5×5 k-mesh) on 4 vCPUs (AMD EPYC).", "r²SCAN single point with band energies (15 atoms, 3×3×3 k-mesh, bands at 37 k-points): 13 s on 16 vCPUs (Intel Xeon).", "r²SCAN single point with band energies (15 atoms, 3×3×3 k-mesh, bands at 3 k-points): 6 s on 4 vCPUs (AMD EPYC).", "r²SCAN+SOC single point with band energies (15 atoms, 3×3×3 k-mesh, with a search for the band edges over many further k-points): 40 s on 16 vCPUs (AMD EPYC).", "Together these used 16 vCPU-minutes."]}}